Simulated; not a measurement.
{"formula": "Mg2Ag3Au2", "space_group": "C2/m", "property": "electric field gradients and quadrupole couplings", "method": {"name": "r²SCAN", "program": "dft", "known_error": "These runs use's own PAW data, which differ from the ground state's."}, "notes": ["The gradients are for atoms at rest. Vzz is the tensor's principal value of largest size. A coupling is the size of eQVzz/h, for the isotope's tabulated quadrupole moment Q (Stone, IAEA, INDC(NDS)-0833, 2021). A site's number counts its element's sites in the structure's order.", "Spin–orbit coupling is left out, which can move the gradients at and beside Au. In our tests it moved some heavy elements' by next to nothing, and Bi's in Bi₂Se₃ by over half."], "caution": "Some of these results are doubtful; see the notes after them.", "values": {"sites": {"Mg": {"Vzz_1e21_V_per_m2": 0.44, "asymmetry": 0.55, "isotope": "25Mg", "quadrupole_coupling_size_MHz": 2.13, "highest_NQR_line_MHz": 0.606}, "Ag1": {"Vzz_1e21_V_per_m2": 6.8, "asymmetry": 0.6}, "Ag2": {"Vzz_1e21_V_per_m2": -2.62, "asymmetry": 0.38}, "Au": {"Vzz_1e21_V_per_m2": 5.74, "asymmetry": 0.61, "Vzz_axis": "at 52° to its shortest bond (to Mg)", "isotope": "197Au", "quadrupole_coupling_size_MHz": 76.0, "highest_NQR_line_MHz": 40.2}}}, "structure": {"cell": {"a": 8.925, "b": 4.181, "c": 6.669, "beta": 101.39}, "sites": [["Mg", "4i", 0.2925, 0, 0.843], ["Ag", "2a", 0, 0, 0], ["Ag", "4i", 0.1377, 0, 0.4295], ["Au", "4i", 0.414, 0, 0.2667]], "relaxed_in": "r²SCAN", "starting_structure": "a calculated one from the Alexandria database"}, "ground_state": {"method": "r²SCAN", "program": "dft", "energy_above_hull_meV_per_atom": 58, "magnetic_order": "none"}, "notes_on_the_results": {"notes": ["At Au, a coarser mesh of k-points changes the gradient by 6%.", "By Löwdin's projections in the DFT code, Au's d orbitals hold 9.81 electrons, and dxy + dx²−y² − (dxz + dyz)/2 − dz² is 0.00, with z along the axis of Vzz. These counts move charge from anions to cations, so they compare only between sites with like neighbours, and to about 0.03 electron. A positive imbalance makes Vzz more positive, but uneven p orbitals, which aren't counted, often outweigh it.", "The gradient at Au is less sure than the known error says. Those of linear gold(I) were 11 to 38% too small, and those of square-planar gold(III) up to 1.9 mm/s off, most of all where the measured one is near zero.", "At Mg, Ag1 and Ag2, a coarser mesh of k-points may change the gradient by up to a quarter, or by 0.04 × 10²¹ V/m² where it is small."]}, "run_times": {"this_property": ["r²SCAN single point with electric field gradients (7 atoms, 3,520 k-points): 49 s on 16 vCPUs (Intel Xeon).", "r²SCAN single point with electric field gradients on a coarser k-mesh as a check (7 atoms, 1,600 k-points): 3.1 min on 4 vCPUs (Intel Xeon).", "r²SCAN single point (7 atoms, 784 k-points): 13 s on 16 vCPUs (AMD EPYC).", "Together these used 29 vCPU-minutes."]}}